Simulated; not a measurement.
{"fragment": "MoOBr", "formula": "MoOBr", "face": "Mo(110)", "about": "Part of a network of reactions for the thermal atomic layer deposition of Mo on itself. The slab was cut from the crystal at rev-vdW-DF2's lattice (a = 3.149 Å), and is 6.7 Å thick, with its lowest 50% of atoms held. In rev-vdW-DF2's tests of this slab with Cl, CO and an adatom, a finer k-mesh than the energies' moved an energy of adsorption by up to 0.03 eV (1.5%), a wider cell (where the site was the same) by 0.02 eV (0.8%), and more held layers by 0.02 eV (0.9%), where the percentages are of those energies' mean size. ", "method": "Plane-wave PAW DFT. rev-vdW-DF2 made the structures and vibrations, from starts that learned potentials proposed, and r²SCAN+rVV10, optB88-vdW and RPBE are single points on those structures. optB88-vdW is close kin to rev-vdW-DF2, so their agreement shows little, and RPBE has no dispersion, so it binds large fragments too weakly. A star marks what is adsorbed. Each fragment is alone in its cell on a clean face, where a film that grows is crowded and rough. Energies are electronic, with no zero-point energy unless they say so. The slab is Mo64, with its lowest 32 atoms held, in a cell of 1.12 nm² by 22.5 Å, with a dipole correction. Its k-mesh is 2×2 shifted for structures and 3×3 for energies, which are extrapolated from a Gaussian smearing of 0.2 eV. Each energy had a search for lower electronic states. rev-vdW-DF2's also tested for a magnet, and the other methods have spin only where it found one. Free molecules and solids were relaxed in rev-vdW-DF2 too, in cells and meshes of their own, and each method has one cutoff for them and the slab. Atoms count as bonded within 1.22 times the sum of their covalent radii plus 0.1 Å, and hollows of different stacking aren't told apart. Wavenumbers are with the slab held still, so by the reduced mass the stretch of a bond to one of its atoms is too low, by up to about half where that atom is much the lighter.", "search": "The learned potential PET-MAD relaxed 112 starts, which were made by docking it at random sites. It then tried 64 changes to the lowest. Another learned potential relaxed 144 more starts. DFT relaxed 5 of the proposed structures.", "known_errors": ["Against 9 binding energies of H, O and small molecules on Ru, Rh and Ir, derived from measurements, the mean absolute error was 0.33 eV (29% of the mean size) in rev-vdW-DF2, 0.49 (43%) in r²SCAN+rVV10, 0.33 (29%) in optB88-vdW and 0.29 (25%) in RPBE. In rev-vdW-DF2, all of them were too strong. RPBE's error is mostly that of NH₃ and two alkanes, which it binds too weakly or not at all. In rev-vdW-DF2, 7 differences between them of over 0.2 eV (0.61 on average) were 25% off, and 100% had the right sign. So rev-vdW-DF2 missed our pass mark (0.2 eV and 25%, with differences under 50% off and 85% right in sign). Trends between faces are barely tested. No measured case had a halogen, a precursor or a large ligand, or was on Mo or a compound.", "In all 26 whole reactions that were checked against tabulated enthalpies (of metal halides, carbonyls and RuO₄), all four methods put the way from the gaseous precursor to the film too far uphill, by a mean 1.6 to 1.9 eV a molecule (47% to 57% of the mean size). Their spread doesn't show this error, and how it's shared among the steps is unknown.", "A random 75 early fragments were searched again, about three times as hard and from another seed. In rev-vdW-DF2 that found a state over 0.1 eV lower (3% of a mean formation energy) in 6 of them, by at most 0.8 eV. The larger ones among them had had about 50 to 65 starts on PET-MAD, where later ones have 112."], "first_starts_that_became_something_else_on_PET-MAD": {"MoO* + Br*": 16, "Mo* + Br* + O*": 2}, "adsorption_energy_eV": {"reaction": "MoOBr(g) → MoOBr*", "unpaired_electrons_in_the_gas": 3, "rev-vdW-DF2": -6.12, "r²SCAN+rVV10": -6.11, "optB88-vdW": -6.04, "RPBE": -4.61, "range": "1.51 eV, 26% of their mean size (0.08 eV without RPBE)", "signs": "agree"}, "formation_energy_eV": {"reaction": "Mo(solid) + HBr(g) + H2O(g) → MoOBr* + 1.5 H2(g)", "rev-vdW-DF2": -2.73, "r²SCAN+rVV10": -2.92, "optB88-vdW": -2.93, "RPBE": -1.94, "range": "0.99 eV, 38% of their mean size (0.20 eV without RPBE)", "signs": "agree"}, "desorption": {"about": "Whole, by detailed balance with an ideal gas, assuming that every collision sticks with no barrier, on 15 sites a nm². It may react sooner. The adsorbate's atoms vibrate harmonically on a rigid slab, with imaginary modes and those under 50 cm⁻¹ raised to that, which understates the entropy of what is loosely bound.", "°C": [200, 300, 400], "rev-vdW-DF2_zero_point_change_on_adsorbing_eV": 0.04, "free_energy_of_adsorption_at_10_Pa_eV": {"rev-vdW-DF2": [-4.63, -4.33, -4.03], "r²SCAN+rVV10": [-4.62, -4.32, -4.03], "optB88-vdW": [-4.55, -4.25, -3.95], "RPBE": [-3.12, -2.82, -2.53]}, "log10_rate_constant_per_s": {"rev-vdW-DF2": [-45.5, -34.3, -26.5], "r²SCAN+rVV10": [-45.5, -34.3, -26.5], "optB88-vdW": [-44.7, -33.6, -25.9], "RPBE": [-29.5, -21.1, -15.2], "range": [16.0, 13.2, 11.3], "range_without_RPBE": [0.8, 0.7, 0.6]}}, "in_rev-vdW-DF2": {"bonded": "Mo to 4 Mo; Br to 1 Mo; O to 3 Mo", "bonds_to_the_slab_Å": {"Mo1–Mo(s)": [2.43, 2.46, 2.78, 3.02], "Br2–Mo(s)": [2.7], "O3–Mo(s)": [2.1, 2.12, 2.25]}, "own_bonds_Å": {"Mo1–Br2": 2.53, "Mo1–O3": 2.1}, "bader_charge_e": -1.16, "bader_charges_e": {"Mo1": 0.48, "Br2": -0.51, "O3": -1.12}, "work_function_eV": {"clean": 4.84, "with_it": 4.6}, "d_band_centre_of_the_bonded_atoms_when_clean_eV": -0.21, "largest_move_of_a_slab_atom_Å": 0.16, "wavenumbers_cm-1": "39 67 117 131 205 237 326 373 461", "poses_and_their_eV_above_it_on_the_structures_mesh": [["Mo to 4 Mo; Br to 3 Mo; O to 2 Mo", -0.01], ["Mo to 4 Mo; Br to 1 Mo; O to 3 Mo", 0.0], ["Mo to 4 Mo; Br to 2 Mo; O to 3 Mo", 0.07]], "structure_Å": "Mo1 0.00 0.00 1.88; Br2 -1.62 1.71 2.81; O3 0.51 -1.98 1.40; Mo(s) -0.88 -1.24 -0.02; Mo(s) -1.71 1.34 0.13; Mo(s) 2.04 -1.34 0.11; Mo(s) 1.05 1.27 0.05; Mo(s) 0.19 -3.78 0.10"}, "run_times": ["a search for a fragment's poses with the learned potential PET-MAD (67 atoms): 332 s on 16 vCPUs (AMD EPYC).", "relaxations with a learned potential, and not DFT (67 atoms): 19 s on one shared H100.", "rev-vdW-DF2 relaxation of a slab, 6 runs (64 to 67 atoms): 29 to 234 s each on 16 vCPUs (AMD EPYC).", "rev-vdW-DF2 single point on a slab, with a search for lower electronic states, 4 runs (64 to 67 atoms): 19 to 363 s each on 16 vCPUs (AMD EPYC).", "r²SCAN+rVV10 single point on a slab, with a search for lower electronic states, 2 runs (64 to 67 atoms): 123 to 179 s each on 16 vCPUs (AMD EPYC).", "optB88-vdW single point on a slab, with a search for lower electronic states, 2 runs (64 to 67 atoms): 37 to 61 s each on 16 vCPUs (AMD EPYC).", "RPBE single point on a slab, with a search for lower electronic states, 2 runs (64 to 67 atoms): 32 to 38 s each on 16 vCPUs (AMD EPYC).", "rev-vdW-DF2 force constants of an adsorbate by finite differences in the DFT code (67 atoms): 209 s on 16 vCPUs (AMD EPYC)."]}